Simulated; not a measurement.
{"material": "amorphous Mg₀.₈Y₀.₂O₁.₁ on 4H-SiC", "family": "amorphous insulators on GaN and silicon carbide", "design": {"channel": "4H-SiC", "host": "Mg", "guest": "Y", "share": 0.2, "nitrogen": 0}, "what": "one periodic stack of amorphous Mg₀.₈Y₀.₂O₁.₁ and 4H-SiC(0001), with two interfaces", "formula": "Mg40Y10C120H24O67Si120", "method": "Quenched from the melt with the learned potential PET-MAD, and partly relaxed in r²SCAN with the channel's inner planes held. The barriers use this stack's line-up, HSE06 edges for the channel, and dielectric-dependent PBE0 edges for the vibrating glass. The channel is two mirrored halves, whose backs are capped with hydrogen and face each other across a gap.", "check_against_measurements": {"summary": "Barriers for holes were compared with 18 photoemission values from three groups, mostly of simple oxides on GaN. A change of insulator within one group's values was 0.63 eV off, against 1.03 eV for predicting no change, but among the metal oxides alone it was hardly better than predicting no change. Barriers for electrons failed the same check (1.6 eV off, no better than no change), and oxynitrides, the interface's own dipole and the other properties are unchecked.", "properties": {"barrier for holes": {"bar": "missed, with an error in a change of 0.63 eV, where 0.5 was allowed and predicting no change gives 1.03", "least_change_taken_as_resolved": "0.65 eV"}}, "failed": {"barrier for electrons": "an error in a change of 1.63 eV, against a bar of 0.50 and 1.60 for predicting no change"}}, "known_limit": "Against 12 measured cases on GaN and SiC, ten of this method's conduction edges were within about 0.8 eV, as often high as low. MgO's was about 3 eV too low, and that of an oxide of Al and Ti 1.5 eV too high. So a change in the barrier for electrons between insulators was no better than predicting none.", "caveats": ["By our own rule, a cell is partly crystallised if its cations' strongest Bragg peak is over half a perfect crystal's. Glassy ones have 0.15 to 0.4 of it, and some lie between.", "The hybrid's gaps of these glasses can miss those of real films by about 2 eV either way. Silica's is 9.9 eV against a measured 8.9 (Afanas'ev and Stesmans, 2000), and MgO's barriers on GaN are 2.3 eV for holes and 0.1 for electrons, against a measured 1.2 and 2.8 (Supardan and colleagues, 2019)."], "why_null": "On GaN, this method put the conduction edge about 3 eV too low for MgO, and 1.5 eV too high for an oxide of Al and Ti, so it gives no barrier for electrons for insulators like those.", "quench_ps": 13.8, "partly_crystallised": false, "strongest_bragg_peak_of_the_cations": 0.341, "barriers_ev": {"electrons": null, "holes": 2.725}, "r2scan_gap_at_one_k_point_ev": 1.657, "largest_force_left_ev_angstrom": 0.082, "structure_from_learned_potential": {"lattice_angstrom": [[9.228, 5.328, 0.0], [-9.228, 5.328, 0.0], [0.0, 0.0, 44.865]], "sites_fractional": [["Si", 0.9989, 0.4987, 0.6103], ["Si", 0.1626, 0.829, 0.61], ["Si", 0.0008, 0.9966, 0.6113], ["Si", 0.1636, 0.3303, 0.6129], ["Si", 0.3294, 0.6643, 0.6113], ["Si", 0.3358, 0.1705, 0.6114], ["Si", 0.4998, 0.5025, 0.611], ["Si", 0.6657, 0.8348, 0.6099], ["Si", 0.4986, 0.9986, 0.6116], ["Si", 0.6711, 0.3339, 0.6122], ["Si", 0.8315, 0.6678, 0.6117], ["Si", 0.8335, 0.1657, 0.6127], ["C", 0.1653, 0.6648, 0.5964], ["C", 0.3315, 0.0, 0.5977], ["C", 0.167, 0.1664, 0.5979], ["C", 0.3305, 0.4974, 0.5975], ["C", 0.497, 0.8317, 0.5969], ["C", 0.5034, 0.3355, 0.5978], ["C", 0.6662, 0.6675, 0.5967], ["C", 0.8347, 0.0009, 0.5973], ["C", 0.667, 0.1658, 0.5978], ["C", 0.8332, 0.5012, 0.5973], ["C", 0.9981, 0.8309, 0.5964], ["C", 0.9989, 0.3315, 0.5974], ["Si", 0.1665, 0.6662, 0.5545], ["Si", 0.333, 0.0002, 0.5551], ["Si", 0.1667, 0.1669, 0.5552], ["Si", 0.3324, 0.4992, 0.5552], ["Si", 0.4992, 0.833, 0.5548], ["Si", 0.5008, 0.3337, 0.5552], ["Si", 0.6667, 0.6667, 0.5547], ["Si", 0.8337, 0.0006, 0.555], ["Si", 0.667, 0.1666, 0.5553], ["Si", 0.833, 0.5002, 0.555], ["Si", 0.9994, 0.8328, 0.5546], ["Si", 0.9997, 0.3327, 0.5551], ["C", 0.1667, 0.5, 0.5408], ["C", 0.3333, 0.8333, 0.5408], ["C", 0.1667, 1.0, 0.5408], ["C", 0.3333, 0.3333, 0.5408], ["C", 0.5, 0.6667, 0.5408], ["C", 0.5, 0.1667, 0.5408], ["C", 0.6667, 0.5, 0.5408], ["C", 0.8333, 0.8333, 0.5408], ["C", 0.6667, 1.0, 0.5408], ["C", 0.8333, 0.3333, 0.5408], ["C", 0.0, 0.6667, 0.5408], ["C", 0.0, 0.1667, 0.5408], ["Si", 0.1667, 0.5, 0.4986], ["Si", 0.3333, 0.8333, 0.4986], ["Si", 0.1667, 1.0, 0.4986], ["Si", 0.3333, 0.3333, 0.4986], ["Si", 0.5, 0.6667, 0.4986], ["Si", 0.5, 0.1667, 0.4986], ["Si", 0.6667, 0.5, 0.4986], ["Si", 0.8333, 0.8333, 0.4986], ["Si", 0.6667, 1.0, 0.4986], ["Si", 0.8333, 0.3333, 0.4986], ["Si", 0.0, 0.6667, 0.4986], ["Si", 0.0, 0.1667, 0.4986], ["C", 0.1667, 0.6667, 0.4845], ["C", 0.3333, 0.0, 0.4845], ["C", 0.1667, 0.1667, 0.4845], ["C", 0.3333, 0.5, 0.4845], ["C", 0.5, 0.8333, 0.4845], ["C", 0.5, 0.3333, 0.4845], ["C", 0.6667, 0.6667, 0.4845], ["C", 0.8333, 0.0, 0.4845], ["C", 0.6667, 0.1667, 0.4845], ["C", 0.8333, 0.5, 0.4845], ["C", 0.0, 0.8333, 0.4845], ["C", 0.0, 0.3333, 0.4845], ["Si", 0.1667, 0.6667, 0.4424], ["Si", 0.3333, 0.0, 0.4424], ["Si", 0.1667, 0.1667, 0.4424], ["Si", 0.3333, 0.5, 0.4424], ["Si", 0.5, 0.8333, 0.4424], ["Si", 0.5, 0.3333, 0.4424], ["Si", 0.6667, 0.6667, 0.4424], ["Si", 0.8333, 0.0, 0.4424], ["Si", 0.6667, 0.1667, 0.4424], ["Si", 0.8333, 0.5, 0.4424], ["Si", 0.0, 0.8333, 0.4424], ["Si", 0.0, 0.3333, 0.4424], ["C", 1.0, 0.5, 0.4285], ["C", 0.1667, 0.8333, 0.4285], ["C", 0.0, 0.0, 0.4285], ["C", 0.1667, 0.3333, 0.4285], ["C", 0.3333, 0.6667, 0.4285], ["C", 0.3333, 0.1667, 0.4285], ["C", 0.5, 0.5, 0.4285], ["C", 0.6667, 0.8333, 0.4285], ["C", 0.5, 1.0, 0.4285], ["C", 0.6667, 0.3333, 0.4285], ["C", 0.8333, 0.6667, 0.4285], ["C", 0.8333, 0.1667, 0.4285], ["Si", 1.0, 0.5, 0.3863], ["Si", 0.1667, 0.8333, 0.3863], ["Si", 0.0, 0.0, 0.3863], ["Si", 0.1667, 0.3333, 0.3863], ["Si", 0.3333, 0.6667, 0.3863], ["Si", 0.3333, 0.1667, 0.3863], ["Si", 0.5, 0.5, 0.3863], ["Si", 0.6667, 0.8333, 0.3863], ["Si", 0.5, 1.0, 0.3863], ["Si", 0.6667, 0.3333, 0.3863], ["Si", 0.8333, 0.6667, 0.3863], ["Si", 0.8333, 0.1667, 0.3863], ["C", 0.1667, 0.6667, 0.3723], ["C", 0.3333, 0.0, 0.3723], ["C", 0.1667, 0.1667, 0.3723], ["C", 0.3333, 0.5, 0.3723], ["C", 0.5, 0.8333, 0.3723], ["C", 0.5, 0.3333, 0.3723], ["C", 0.6667, 0.6667, 0.3723], ["C", 0.8333, 0.0, 0.3723], ["C", 0.6667, 0.1667, 0.3723], ["C", 0.8333, 0.5, 0.3723], ["C", 0.0, 0.8333, 0.3723], ["C", 0.0, 0.3333, 0.3723], ["H", 0.1667, 0.6667, 0.3484], ["H", 0.3333, 0.0, 0.3484], ["H", 0.1667, 0.1667, 0.3484], ["H", 0.3333, 0.5, 0.3484], ["H", 0.5, 0.8333, 0.3484], ["H", 0.5, 0.3333, 0.3484], ["H", 0.6667, 0.6667, 0.3484], ["H", 0.8333, 0.0, 0.3484], ["H", 0.6667, 0.1667, 0.3484], ["H", 0.8333, 0.5, 0.3484], ["H", 0.0, 0.8333, 0.3484], ["H", 0.0, 0.3333, 0.3484], ["Si", 0.0011, 0.5014, 0.9992], ["Si", 0.1729, 0.8392, 0.0006], ["Si", 0.9995, 0.0036, 0.9993], ["Si", 0.1646, 0.3344, 0.0001], ["Si", 0.334, 0.6662, 0.9992], ["Si", 0.3347, 0.1722, 0.0016], ["Si", 0.5062, 0.5046, 0.9997], ["Si", 0.6684, 0.8335, 0.0012], ["Si", 0.4994, 0.0056, 0.0021], ["Si", 0.6689, 0.3385, 0.9998], ["Si", 0.8415, 0.6704, 0.9992], ["Si", 0.8314, 0.1671, 0.0009], ["C", 0.1687, 0.668, 0.0134], ["C", 0.3345, 0.005, 0.0154], ["C", 0.1656, 0.1693, 0.0142], ["C", 0.3352, 0.5007, 0.0131], ["C", 0.4999, 0.8347, 0.0136], ["C", 0.5028, 0.3382, 0.0143], ["C", 0.672, 0.6689, 0.0138], ["C", 0.8328, 0.0012, 0.0143], ["C", 0.6677, 0.1706, 0.0145], ["C", 0.8366, 0.503, 0.0138], ["C", 0.004, 0.8382, 0.0135], ["C", 0.9992, 0.3345, 0.0138], ["Si", 0.1669, 0.6666, 0.0559], ["Si", 0.3332, 0.0007, 0.0569], ["Si", 0.1662, 0.167, 0.0562], ["Si", 0.3336, 0.5, 0.0558], ["Si", 0.4996, 0.8332, 0.0561], ["Si", 0.5007, 0.3345, 0.0563], ["Si", 0.6678, 0.6667, 0.0561], ["Si", 0.8334, 0.0002, 0.0564], ["Si", 0.667, 0.1677, 0.0565], ["Si", 0.834, 0.5006, 0.0559], ["Si", 0.0005, 0.8342, 0.0559], ["Si", 0.9998, 0.3337, 0.0561], ["C", 0.1667, 0.5, 0.07], ["C", 0.3333, 0.8333, 0.07], ["C", 0.1667, 1.0, 0.07], ["C", 0.3333, 0.3333, 0.07], ["C", 0.5, 0.6667, 0.07], ["C", 0.5, 0.1667, 0.07], ["C", 0.6667, 0.5, 0.07], ["C", 0.8333, 0.8333, 0.07], ["C", 0.6667, 1.0, 0.07], ["C", 0.8333, 0.3333, 0.07], ["C", 0.0, 0.6667, 0.07], ["C", 0.0, 0.1667, 0.07], ["Si", 0.1667, 0.5, 0.1122], ["Si", 0.3333, 0.8333, 0.1122], ["Si", 0.1667, 1.0, 0.1122], ["Si", 0.3333, 0.3333, 0.1122], ["Si", 0.5, 0.6667, 0.1122], ["Si", 0.5, 0.1667, 0.1122], ["Si", 0.6667, 0.5, 0.1122], ["Si", 0.8333, 0.8333, 0.1122], ["Si", 0.6667, 1.0, 0.1122], ["Si", 0.8333, 0.3333, 0.1122], ["Si", 0.0, 0.6667, 0.1122], ["Si", 0.0, 0.1667, 0.1122], ["C", 0.1667, 0.6667, 0.1263], ["C", 0.3333, 0.0, 0.1263], ["C", 0.1667, 0.1667, 0.1263], ["C", 0.3333, 0.5, 0.1263], ["C", 0.5, 0.8333, 0.1263], ["C", 0.5, 0.3333, 0.1263], ["C", 0.6667, 0.6667, 0.1263], ["C", 0.8333, 0.0, 0.1263], ["C", 0.6667, 0.1667, 0.1263], ["C", 0.8333, 0.5, 0.1263], ["C", 0.0, 0.8333, 0.1263], ["C", 0.0, 0.3333, 0.1263], ["Si", 0.1667, 0.6667, 0.1684], ["Si", 0.3333, 0.0, 0.1684], ["Si", 0.1667, 0.1667, 0.1684], ["Si", 0.3333, 0.5, 0.1684], ["Si", 0.5, 0.8333, 0.1684], ["Si", 0.5, 0.3333, 0.1684], ["Si", 0.6667, 0.6667, 0.1684], ["Si", 0.8333, 0.0, 0.1684], ["Si", 0.6667, 0.1667, 0.1684], ["Si", 0.8333, 0.5, 0.1684], ["Si", 0.0, 0.8333, 0.1684], ["Si", 0.0, 0.3333, 0.1684], ["C", 1.0, 0.5, 0.1823], ["C", 0.1667, 0.8333, 0.1823], ["C", 0.0, 0.0, 0.1823], ["C", 0.1667, 0.3333, 0.1823], ["C", 0.3333, 0.6667, 0.1823], ["C", 0.3333, 0.1667, 0.1823], ["C", 0.5, 0.5, 0.1823], ["C", 0.6667, 0.8333, 0.1823], ["C", 0.5, 1.0, 0.1823], ["C", 0.6667, 0.3333, 0.1823], ["C", 0.8333, 0.6667, 0.1823], ["C", 0.8333, 0.1667, 0.1823], ["Si", 1.0, 0.5, 0.2245], ["Si", 0.1667, 0.8333, 0.2245], ["Si", 0.0, 0.0, 0.2245], ["Si", 0.1667, 0.3333, 0.2245], ["Si", 0.3333, 0.6667, 0.2245], ["Si", 0.3333, 0.1667, 0.2245], ["Si", 0.5, 0.5, 0.2245], ["Si", 0.6667, 0.8333, 0.2245], ["Si", 0.5, 1.0, 0.2245], ["Si", 0.6667, 0.3333, 0.2245], ["Si", 0.8333, 0.6667, 0.2245], ["Si", 0.8333, 0.1667, 0.2245], ["C", 0.1667, 0.6667, 0.2385], ["C", 0.3333, 0.0, 0.2385], ["C", 0.1667, 0.1667, 0.2385], ["C", 0.3333, 0.5, 0.2385], ["C", 0.5, 0.8333, 0.2385], ["C", 0.5, 0.3333, 0.2385], ["C", 0.6667, 0.6667, 0.2385], ["C", 0.8333, 0.0, 0.2385], ["C", 0.6667, 0.1667, 0.2385], ["C", 0.8333, 0.5, 0.2385], ["C", 0.0, 0.8333, 0.2385], ["C", 0.0, 0.3333, 0.2385], ["H", 0.1667, 0.6667, 0.2624], ["H", 0.3333, 0.0, 0.2624], ["H", 0.1667, 0.1667, 0.2624], ["H", 0.3333, 0.5, 0.2624], ["H", 0.5, 0.8333, 0.2624], ["H", 0.5, 0.3333, 0.2624], ["H", 0.6667, 0.6667, 0.2624], ["H", 0.8333, 0.0, 0.2624], ["H", 0.6667, 0.1667, 0.2624], ["H", 0.8333, 0.5, 0.2624], ["H", 0.0, 0.8333, 0.2624], ["H", 0.0, 0.3333, 0.2624], ["Y", 0.7126, 0.641, 0.8613], ["Mg", 0.7095, 0.6815, 0.9381], ["Mg", 0.3308, 0.02, 0.9419], ["O", 0.4928, 0.9944, 0.6478], ["Mg", 0.5024, 0.8473, 0.948], ["O", 0.5094, 0.4869, 0.8343], ["Y", 0.7147, 0.9916, 0.8182], ["Mg", 0.1678, 0.1667, 0.9412], ["O", 0.6617, 0.8341, 0.6464], ["O", 1.0, 0.9856, 0.6475], ["O", 0.7618, 0.1754, 0.7888], ["O", 0.2203, 0.0139, 0.8152], ["Mg", 0.3739, 0.9894, 0.8325], ["O", 0.1882, 0.8453, 0.9644], ["Mg", 0.2283, 0.0752, 0.7739], ["O", 0.157, 0.8294, 0.7113], ["O", 0.7098, 0.3717, 0.7614], ["Mg", 0.3951, 0.2722, 0.8255], ["Y", 0.3261, 0.338, 0.729], ["O", 0.9983, 0.4965, 0.647], ["O", 0.3465, 0.6626, 0.9621], ["O", 0.992, 0.0177, 0.9631], ["Mg", 0.1049, 0.5665, 0.8646], ["Mg", 0.0136, 0.7381, 0.7442], ["O", 0.987, 0.8738, 0.8594], ["O", 0.0144, 0.4909, 0.702], ["Mg", 0.5594, 0.0847, 0.8864], ["Mg", 0.1667, 0.4926, 0.671], ["O", 0.6816, 0.34, 0.6492], ["O", 0.7871, 0.8484, 0.909], ["O", 0.2927, 0.5019, 0.7082], ["Mg", 0.818, 0.8365, 0.67], ["Y", 0.659, 0.0028, 0.6841], ["O", 0.6644, 0.3381, 0.9637], ["O", 0.359, 0.9915, 0.8743], ["O", 0.747, 0.2184, 0.7098], ["Mg", 0.6739, 0.5149, 0.7357], ["Y", 0.7742, 0.3825, 0.8098], ["O", 0.2568, 0.5283, 0.8808], ["O", 0.4764, 0.9226, 0.8062], ["O", 0.0584, 0.6596, 0.7793], ["Mg", 0.8892, 0.2357, 0.8744], ["O", 0.2921, 0.5354, 0.8124], ["O", 0.7059, 0.074, 0.8608], ["O", 0.5439, 0.2147, 0.8226], ["O", 0.5172, 0.5464, 0.754], ["O", 0.8707, 0.9979, 0.6983], ["Mg", 0.2075, 0.3292, 0.8859], ["Mg", 0.0443, 0.143, 0.6747], ["O", 0.5216, 0.3528, 0.7093], ["Mg", 0.4072, 0.5902, 0.8496], ["O", 0.5023, 0.1825, 0.9161], ["O", 0.1753, 0.7463, 0.8395], ["Mg", 0.9864, 0.9697, 0.7269], ["Mg", 0.339, 0.1595, 0.8903], ["Y", 0.9907, 0.6639, 0.6794], ["O", 0.0044, 0.5016, 0.9624], ["Y", 0.0802, 0.3178, 0.8036], ["Mg", 0.8289, 0.4817, 0.9074], ["Mg", 0.3373, 0.8959, 0.7342], ["O", 0.1513, 0.323, 0.6498], ["Mg", 0.4618, 0.669, 0.7313], ["Mg", 0.849, 0.2988, 0.7467], ["O", 0.8244, 0.1645, 0.9639], ["Mg", 0.4901, 0.6663, 0.6668], ["O", 0.8251, 0.5909, 0.8288], ["Mg", 0.1487, 0.8435, 0.8787], ["Mg", 0.6686, 0.9012, 0.8847], ["O", 0.833, 0.678, 0.6485], ["Mg", 0.842, 0.3326, 0.6731], ["Mg", 0.5226, 0.357, 0.6657], ["O", 0.4926, 0.0089, 0.9656], ["O", 0.8507, 0.6762, 0.7173], ["Mg", 0.9799, 0.3261, 0.9397], ["O", 0.3326, 0.1765, 0.9654], ["O", 0.47, 0.0138, 0.7049], ["O", 0.0485, 0.3735, 0.7609], ["O", 0.1664, 0.1358, 0.7116], ["O", 0.3496, 0.1837, 0.6484], ["O", 0.5174, 0.5153, 0.9625], ["Mg", 0.4382, 0.495, 0.793], ["O", 0.9658, 0.3859, 0.8413], ["O", 0.3323, 0.3311, 0.9174], ["Mg", 0.8162, 0.9983, 0.9409], ["O", 0.6665, 0.829, 0.9642], ["O", 0.6156, 0.9814, 0.9172], ["O", 0.1572, 0.3362, 0.9628], ["O", 0.1708, 0.0064, 0.9134], ["O", 0.6778, 0.5316, 0.9061], ["O", 0.2545, 0.2215, 0.8582], ["Mg", 0.1537, 0.5333, 0.7333], ["Mg", 0.6614, 0.1767, 0.9407], ["O", 0.0279, 0.6461, 0.8998], ["O", 0.8344, 0.1679, 0.6496], ["Y", 0.0163, 0.7849, 0.8115], ["O", 0.5024, 0.5088, 0.6478], ["O", 0.6058, 0.7705, 0.8514], ["O", 0.3246, 0.7174, 0.7495], ["O", 0.0292, 0.9089, 0.7657], ["O", 0.0097, 0.1792, 0.9047], ["O", 0.8576, 0.6745, 0.9626], ["Y", 0.3083, 0.9927, 0.6738], ["Mg", 0.5184, 0.3556, 0.9363], ["O", 0.8287, 0.304, 0.9098], ["Mg", 0.3364, 0.4877, 0.9427], ["Mg", 0.9866, 0.9717, 0.8969], ["Mg", 0.5638, 0.2041, 0.7247], ["O", 0.3213, 0.6534, 0.6479], ["O", 0.4007, 0.0809, 0.7571], ["Y", 0.2745, 0.7137, 0.7963], ["Mg", 0.55, 0.116, 0.785], ["Mg", 0.096, 0.0618, 0.8385], ["O", 0.5785, 0.7838, 0.701], ["Mg", 0.0378, 0.6856, 0.9433], ["O", 0.9521, 0.0988, 0.8229], ["O", 0.2851, 0.2835, 0.7858], ["O", 0.1548, 0.8167, 0.6467]]}, "structure_after_r2scan": {"lattice_angstrom": [[9.228, 5.328, 0.0], [-9.228, 5.328, 0.0], [0.0, 0.0, 44.865]], "sites_fractional": [["Si", 0.9992, 0.4981, 0.6099], ["Si", 0.1629, 0.8285, 0.6095], ["Si", 0.9989, 0.9939, 0.6117], ["Si", 0.1632, 0.3288, 0.6124], ["Si", 0.3301, 0.6639, 0.611], ["Si", 0.3346, 0.168, 0.6114], ["Si", 0.4994, 0.5009, 0.6107], ["Si", 0.6665, 0.8337, 0.6099], ["Si", 0.5, 0.9976, 0.6108], ["Si", 0.6698, 0.3328, 0.6112], ["Si", 0.8313, 0.6666, 0.6115], ["Si", 0.8328, 0.1639, 0.6116], ["C", 0.1656, 0.6642, 0.5963], ["C", 0.3321, 0.999, 0.5975], ["C", 0.1659, 0.1644, 0.598], ["C", 0.3303, 0.4966, 0.5974], ["C", 0.4977, 0.8307, 0.5968], ["C", 0.5017, 0.3338, 0.5975], ["C", 0.666, 0.6662, 0.5967], ["C", 0.8345, 0.9994, 0.597], ["C", 0.6667, 0.1651, 0.5971], ["C", 0.8333, 0.5004, 0.5971], ["C", 0.998, 0.83, 0.5964], ["C", 0.9989, 0.3309, 0.5971], ["Si", 0.1665, 0.666, 0.5545], ["Si", 0.333, 0.0, 0.555], ["Si", 0.1664, 0.1663, 0.5554], ["Si", 0.3324, 0.4991, 0.5551], ["Si", 0.4994, 0.8326, 0.5548], ["Si", 0.5004, 0.3334, 0.5551], ["Si", 0.6667, 0.6666, 0.5548], ["Si", 0.8337, 0.0001, 0.555], ["Si", 0.6668, 0.1664, 0.555], ["Si", 0.8332, 0.5003, 0.5549], ["Si", 0.9992, 0.8326, 0.5547], ["Si", 0.9998, 0.3326, 0.555], ["C", 0.1667, 0.5, 0.5408], ["C", 0.3333, 0.8333, 0.5408], ["C", 0.1667, 1.0, 0.5408], ["C", 0.3333, 0.3333, 0.5408], ["C", 0.5, 0.6667, 0.5408], ["C", 0.5, 0.1667, 0.5408], ["C", 0.6667, 0.5, 0.5408], ["C", 0.8333, 0.8333, 0.5408], ["C", 0.6667, 1.0, 0.5408], ["C", 0.8333, 0.3333, 0.5408], ["C", 0.0, 0.6667, 0.5408], ["C", 0.0, 0.1667, 0.5408], ["Si", 0.1667, 0.5, 0.4986], ["Si", 0.3333, 0.8333, 0.4986], ["Si", 0.1667, 1.0, 0.4986], ["Si", 0.3333, 0.3333, 0.4986], ["Si", 0.5, 0.6667, 0.4986], ["Si", 0.5, 0.1667, 0.4986], ["Si", 0.6667, 0.5, 0.4986], ["Si", 0.8333, 0.8333, 0.4986], ["Si", 0.6667, 1.0, 0.4986], ["Si", 0.8333, 0.3333, 0.4986], ["Si", 0.0, 0.6667, 0.4986], ["Si", 0.0, 0.1667, 0.4986], ["C", 0.1667, 0.6667, 0.4845], ["C", 0.3333, 0.0, 0.4845], ["C", 0.1667, 0.1667, 0.4845], ["C", 0.3333, 0.5, 0.4845], ["C", 0.5, 0.8333, 0.4845], ["C", 0.5, 0.3333, 0.4845], ["C", 0.6667, 0.6667, 0.4845], ["C", 0.8333, 0.0, 0.4845], ["C", 0.6667, 0.1667, 0.4845], ["C", 0.8333, 0.5, 0.4845], ["C", 0.0, 0.8333, 0.4845], ["C", 0.0, 0.3333, 0.4845], ["Si", 0.1667, 0.6667, 0.4424], ["Si", 0.3333, 0.0, 0.4424], ["Si", 0.1667, 0.1667, 0.4424], ["Si", 0.3333, 0.5, 0.4424], ["Si", 0.5, 0.8333, 0.4424], ["Si", 0.5, 0.3333, 0.4424], ["Si", 0.6667, 0.6667, 0.4424], ["Si", 0.8333, 0.0, 0.4424], ["Si", 0.6667, 0.1667, 0.4424], ["Si", 0.8333, 0.5, 0.4424], ["Si", 0.0, 0.8333, 0.4424], ["Si", 0.0, 0.3333, 0.4424], ["C", 1.0, 0.5, 0.4285], ["C", 0.1667, 0.8333, 0.4285], ["C", 0.0, 0.0, 0.4285], ["C", 0.1667, 0.3333, 0.4285], ["C", 0.3333, 0.6667, 0.4285], ["C", 0.3333, 0.1667, 0.4285], ["C", 0.5, 0.5, 0.4285], ["C", 0.6667, 0.8333, 0.4285], ["C", 0.5, 1.0, 0.4285], ["C", 0.6667, 0.3333, 0.4285], ["C", 0.8333, 0.6667, 0.4285], ["C", 0.8333, 0.1667, 0.4285], ["Si", 1.0, 0.5, 0.3863], ["Si", 0.1667, 0.8333, 0.3863], ["Si", 0.0, 0.0, 0.3863], ["Si", 0.1667, 0.3333, 0.3863], ["Si", 0.3333, 0.6667, 0.3863], ["Si", 0.3333, 0.1667, 0.3863], ["Si", 0.5, 0.5, 0.3863], ["Si", 0.6667, 0.8333, 0.3863], ["Si", 0.5, 1.0, 0.3863], ["Si", 0.6667, 0.3333, 0.3863], ["Si", 0.8333, 0.6667, 0.3863], ["Si", 0.8333, 0.1667, 0.3863], ["C", 0.1667, 0.6667, 0.3723], ["C", 0.3333, 0.0, 0.3723], ["C", 0.1667, 0.1667, 0.3723], ["C", 0.3333, 0.5, 0.3723], ["C", 0.5, 0.8333, 0.3723], ["C", 0.5, 0.3333, 0.3723], ["C", 0.6667, 0.6667, 0.3723], ["C", 0.8333, 0.0, 0.3723], ["C", 0.6667, 0.1667, 0.3723], ["C", 0.8333, 0.5, 0.3723], ["C", 0.0, 0.8333, 0.3723], ["C", 0.0, 0.3333, 0.3723], ["H", 0.1667, 0.6667, 0.3484], ["H", 0.3333, 0.0, 0.3484], ["H", 0.1667, 0.1667, 0.3484], ["H", 0.3333, 0.5, 0.3484], ["H", 0.5, 0.8333, 0.3484], ["H", 0.5, 0.3333, 0.3484], ["H", 0.6667, 0.6667, 0.3484], ["H", 0.8333, 0.0, 0.3484], ["H", 0.6667, 0.1667, 0.3484], ["H", 0.8333, 0.5, 0.3484], ["H", 0.0, 0.8333, 0.3484], ["H", 0.0, 0.3333, 0.3484], ["Si", 0.9992, 0.4998, 0.9988], ["Si", 0.1724, 0.8382, 0.0006], ["Si", 0.9983, 0.0017, 0.9992], ["Si", 0.1632, 0.3327, 0.9999], ["Si", 0.3321, 0.6643, 0.9989], ["Si", 0.3337, 0.1706, 0.0012], ["Si", 0.5041, 0.5029, 0.9994], ["Si", 0.6674, 0.8319, 0.001], ["Si", 0.4984, 0.0045, 0.0019], ["Si", 0.6682, 0.3374, 0.999], ["Si", 0.8402, 0.6685, 0.9989], ["Si", 0.8299, 0.1649, 0.0007], ["C", 0.1671, 0.6664, 0.0132], ["C", 0.3338, 0.004, 0.0153], ["C", 0.165, 0.168, 0.0139], ["C", 0.3337, 0.4993, 0.0129], ["C", 0.4988, 0.8335, 0.0134], ["C", 0.502, 0.3367, 0.0138], ["C", 0.6707, 0.6672, 0.0135], ["C", 0.8319, 0.9997, 0.0143], ["C", 0.6669, 0.1698, 0.0142], ["C", 0.8351, 0.5014, 0.0135], ["C", 0.0028, 0.8364, 0.0132], ["C", 0.998, 0.3332, 0.0135], ["Si", 0.1665, 0.6662, 0.0557], ["Si", 0.3331, 0.0006, 0.0567], ["Si", 0.166, 0.1667, 0.0561], ["Si", 0.3333, 0.4996, 0.0557], ["Si", 0.4994, 0.833, 0.056], ["Si", 0.5007, 0.3342, 0.056], ["Si", 0.6677, 0.6663, 0.0559], ["Si", 0.8331, 0.9999, 0.0562], ["Si", 0.6668, 0.1676, 0.0562], ["Si", 0.8336, 0.5002, 0.0557], ["Si", 0.0003, 0.8338, 0.0557], ["Si", 0.9995, 0.3334, 0.0559], ["C", 0.1667, 0.5, 0.07], ["C", 0.3333, 0.8333, 0.07], ["C", 0.1667, 1.0, 0.07], ["C", 0.3333, 0.3333, 0.07], ["C", 0.5, 0.6667, 0.07], ["C", 0.5, 0.1667, 0.07], ["C", 0.6667, 0.5, 0.07], ["C", 0.8333, 0.8333, 0.07], ["C", 0.6667, 1.0, 0.07], ["C", 0.8333, 0.3333, 0.07], ["C", 0.0, 0.6667, 0.07], ["C", 0.0, 0.1667, 0.07], ["Si", 0.1667, 0.5, 0.1122], ["Si", 0.3333, 0.8333, 0.1122], ["Si", 0.1667, 1.0, 0.1122], ["Si", 0.3333, 0.3333, 0.1122], ["Si", 0.5, 0.6667, 0.1122], ["Si", 0.5, 0.1667, 0.1122], ["Si", 0.6667, 0.5, 0.1122], ["Si", 0.8333, 0.8333, 0.1122], ["Si", 0.6667, 1.0, 0.1122], ["Si", 0.8333, 0.3333, 0.1122], ["Si", 0.0, 0.6667, 0.1122], ["Si", 0.0, 0.1667, 0.1122], ["C", 0.1667, 0.6667, 0.1263], ["C", 0.3333, 0.0, 0.1263], ["C", 0.1667, 0.1667, 0.1263], ["C", 0.3333, 0.5, 0.1263], ["C", 0.5, 0.8333, 0.1263], ["C", 0.5, 0.3333, 0.1263], ["C", 0.6667, 0.6667, 0.1263], ["C", 0.8333, 0.0, 0.1263], ["C", 0.6667, 0.1667, 0.1263], ["C", 0.8333, 0.5, 0.1263], ["C", 0.0, 0.8333, 0.1263], ["C", 0.0, 0.3333, 0.1263], ["Si", 0.1667, 0.6667, 0.1684], ["Si", 0.3333, 0.0, 0.1684], ["Si", 0.1667, 0.1667, 0.1684], ["Si", 0.3333, 0.5, 0.1684], ["Si", 0.5, 0.8333, 0.1684], ["Si", 0.5, 0.3333, 0.1684], ["Si", 0.6667, 0.6667, 0.1684], ["Si", 0.8333, 0.0, 0.1684], ["Si", 0.6667, 0.1667, 0.1684], ["Si", 0.8333, 0.5, 0.1684], ["Si", 0.0, 0.8333, 0.1684], ["Si", 0.0, 0.3333, 0.1684], ["C", 1.0, 0.5, 0.1823], ["C", 0.1667, 0.8333, 0.1823], ["C", 0.0, 0.0, 0.1823], ["C", 0.1667, 0.3333, 0.1823], ["C", 0.3333, 0.6667, 0.1823], ["C", 0.3333, 0.1667, 0.1823], ["C", 0.5, 0.5, 0.1823], ["C", 0.6667, 0.8333, 0.1823], ["C", 0.5, 1.0, 0.1823], ["C", 0.6667, 0.3333, 0.1823], ["C", 0.8333, 0.6667, 0.1823], ["C", 0.8333, 0.1667, 0.1823], ["Si", 1.0, 0.5, 0.2245], ["Si", 0.1667, 0.8333, 0.2245], ["Si", 0.0, 0.0, 0.2245], ["Si", 0.1667, 0.3333, 0.2245], ["Si", 0.3333, 0.6667, 0.2245], ["Si", 0.3333, 0.1667, 0.2245], ["Si", 0.5, 0.5, 0.2245], ["Si", 0.6667, 0.8333, 0.2245], ["Si", 0.5, 1.0, 0.2245], ["Si", 0.6667, 0.3333, 0.2245], ["Si", 0.8333, 0.6667, 0.2245], ["Si", 0.8333, 0.1667, 0.2245], ["C", 0.1667, 0.6667, 0.2385], ["C", 0.3333, 0.0, 0.2385], ["C", 0.1667, 0.1667, 0.2385], ["C", 0.3333, 0.5, 0.2385], ["C", 0.5, 0.8333, 0.2385], ["C", 0.5, 0.3333, 0.2385], ["C", 0.6667, 0.6667, 0.2385], ["C", 0.8333, 0.0, 0.2385], ["C", 0.6667, 0.1667, 0.2385], ["C", 0.8333, 0.5, 0.2385], ["C", 0.0, 0.8333, 0.2385], ["C", 0.0, 0.3333, 0.2385], ["H", 0.1667, 0.6667, 0.2624], ["H", 0.3333, 0.0, 0.2624], ["H", 0.1667, 0.1667, 0.2624], ["H", 0.3333, 0.5, 0.2624], ["H", 0.5, 0.8333, 0.2624], ["H", 0.5, 0.3333, 0.2624], ["H", 0.6667, 0.6667, 0.2624], ["H", 0.8333, 0.0, 0.2624], ["H", 0.6667, 0.1667, 0.2624], ["H", 0.8333, 0.5, 0.2624], ["H", 0.0, 0.8333, 0.2624], ["H", 0.0, 0.3333, 0.2624], ["Y", 0.7091, 0.6254, 0.8613], ["Mg", 0.704, 0.6766, 0.9385], ["Mg", 0.3297, 0.0178, 0.9418], ["O", 0.4981, 0.9937, 0.6472], ["Mg", 0.5004, 0.8443, 0.9486], ["O", 0.5046, 0.4761, 0.8351], ["Y", 0.7102, 0.983, 0.8186], ["Mg", 0.1645, 0.162, 0.9413], ["O", 0.6628, 0.8327, 0.6463], ["O", 0.9955, 0.9806, 0.6478], ["O", 0.7424, 0.1585, 0.7904], ["O", 0.2165, 0.0094, 0.8144], ["Mg", 0.3452, 0.9542, 0.8336], ["O", 0.1899, 0.8455, 0.9643], ["Mg", 0.2264, 0.0743, 0.7735], ["O", 0.1661, 0.8264, 0.7099], ["O", 0.7315, 0.3914, 0.7582], ["Mg", 0.3888, 0.2611, 0.8257], ["Y", 0.3341, 0.3438, 0.7297], ["O", 0.9996, 0.4958, 0.6469], ["O", 0.3427, 0.6597, 0.9617], ["O", 0.9903, 0.0146, 0.963], ["Mg", 0.0954, 0.5585, 0.8653], ["Mg", 0.0158, 0.7613, 0.7411], ["O", 0.9818, 0.8676, 0.8592], ["O", 0.0161, 0.4902, 0.7034], ["Mg", 0.5503, 0.0733, 0.886], ["Mg", 0.169, 0.4903, 0.6706], ["O", 0.6785, 0.3383, 0.648], ["O", 0.7849, 0.8433, 0.9094], ["O", 0.3028, 0.5101, 0.7077], ["Mg", 0.8052, 0.8214, 0.6746], ["Y", 0.665, 0.0033, 0.6832], ["O", 0.6663, 0.3381, 0.9625], ["O", 0.3485, 0.9805, 0.8747], ["O", 0.7513, 0.2256, 0.7072], ["Mg", 0.679, 0.5206, 0.7342], ["Y", 0.7688, 0.3712, 0.8066], ["O", 0.2501, 0.5215, 0.8811], ["O", 0.4631, 0.9048, 0.8079], ["O", 0.0752, 0.689, 0.7752], ["Mg", 0.8815, 0.2327, 0.8751], ["O", 0.2911, 0.5265, 0.8127], ["O", 0.7029, 0.0664, 0.8612], ["O", 0.5436, 0.2173, 0.8211], ["O", 0.5247, 0.5496, 0.755], ["O", 0.871, 0.0083, 0.6982], ["Mg", 0.199, 0.3217, 0.8858], ["Mg", 0.0467, 0.1412, 0.674], ["O", 0.5237, 0.3507, 0.7092], ["Mg", 0.4036, 0.5813, 0.8503], ["O", 0.4982, 0.1773, 0.9154], ["O", 0.1657, 0.7376, 0.8387], ["Mg", 0.9806, 0.0063, 0.7305], ["Mg", 0.3322, 0.1533, 0.8901], ["Y", 0.9936, 0.6652, 0.678], ["O", 0.9996, 0.4989, 0.9618], ["Y", 0.0775, 0.3131, 0.8032], ["Mg", 0.8198, 0.4753, 0.9158], ["Mg", 0.3401, 0.8958, 0.735], ["O", 0.1509, 0.3215, 0.6493], ["Mg", 0.4766, 0.6748, 0.7312], ["Mg", 0.8803, 0.3558, 0.7371], ["O", 0.8213, 0.1597, 0.9636], ["Mg", 0.4908, 0.6625, 0.6665], ["O", 0.8207, 0.5837, 0.8263], ["Mg", 0.1367, 0.8342, 0.8798], ["Mg", 0.6661, 0.8926, 0.8849], ["O", 0.8325, 0.6741, 0.6483], ["Mg", 0.8372, 0.329, 0.6698], ["Mg", 0.5207, 0.3534, 0.6653], ["O", 0.4919, 0.0081, 0.9653], ["O", 0.8507, 0.6813, 0.7137], ["Mg", 0.977, 0.3216, 0.9401], ["O", 0.3318, 0.1748, 0.9649], ["O", 0.4783, 0.0085, 0.7057], ["O", 0.0534, 0.4005, 0.7628], ["O", 0.1627, 0.1495, 0.7132], ["O", 0.3485, 0.1775, 0.6484], ["O", 0.5127, 0.5114, 0.9621], ["Mg", 0.4395, 0.4894, 0.7938], ["O", 0.9672, 0.3771, 0.841], ["O", 0.3267, 0.325, 0.9167], ["Mg", 0.8155, 0.9939, 0.941], ["O", 0.6649, 0.8263, 0.9641], ["O", 0.6079, 0.9727, 0.9168], ["O", 0.1548, 0.3328, 0.9625], ["O", 0.1652, 0.0006, 0.9134], ["O", 0.6706, 0.5237, 0.9071], ["O", 0.2446, 0.2135, 0.8578], ["Mg", 0.1703, 0.551, 0.7326], ["Mg", 0.6577, 0.1702, 0.9403], ["O", 0.0183, 0.639, 0.9007], ["O", 0.8319, 0.1652, 0.6483], ["Y", 0.0096, 0.7798, 0.8102], ["O", 0.5009, 0.505, 0.6474], ["O", 0.605, 0.7598, 0.8518], ["O", 0.3425, 0.7247, 0.7498], ["O", 0.0212, 0.9204, 0.7647], ["O", 0.0032, 0.1721, 0.9046], ["O", 0.8552, 0.6699, 0.9621], ["Y", 0.3195, 0.9878, 0.6731], ["Mg", 0.5113, 0.3496, 0.9363], ["O", 0.8257, 0.3013, 0.9105], ["Mg", 0.3322, 0.4844, 0.942], ["Mg", 0.9817, 0.9659, 0.8968], ["Mg", 0.572, 0.204, 0.7255], ["O", 0.323, 0.6538, 0.6478], ["O", 0.4013, 0.0802, 0.7571], ["Y", 0.2658, 0.6983, 0.7954], ["Mg", 0.5331, 0.0936, 0.7876], ["Mg", 0.0888, 0.0536, 0.8379], ["O", 0.6012, 0.7758, 0.7002], ["Mg", 0.0406, 0.688, 0.9437], ["O", 0.9485, 0.0872, 0.8193], ["O", 0.2837, 0.2818, 0.7842], ["O", 0.1576, 0.8177, 0.6461]]}, "definitions": "The barrier for holes is the channel's valence edge less the insulator's, and that for electrons is the insulator's conduction edge less the channel's. By our own rule, the glass's valence edge passes over one filled level for every 20 anions, which in oxides usually puts it 0.2 to 0.7 eV under the highest, and with nitrogen can put it further. Its conduction edge passes over up to as many empty levels that are spread over fewer than ten atoms.", "run_times": ["r²SCAN and HSE06 on the channel's crystal (8 atoms): 8 s on 16 vCPUs (Intel Xeon).", "melt, quench and vibrations of the glass with PET-MAD, 6 runs (126 atoms): 1,035 to 3,420 s each on 4 vCPUs (AMD EPYC, Intel Xeon).", "r²SCAN relaxation of the glass in the DFT code, 6 runs (126 atoms): 81 to 481 s each on 16 vCPUs (AMD EPYC, Intel Xeon).", "levels of the glass in the DFT code, once with HSE06 and twice with dielectric-dependent PBE0, 6 runs (126 atoms): 301 to 694 s each on 16 vCPUs (AMD EPYC, Intel Xeon).", "melt and quench of the insulator on the channel with PET-MAD, 10 runs (285 atoms): 640 to 1,549 s each on 16 vCPUs (AMD EPYC, Intel Xeon).", "r²SCAN relaxation of the stack in the DFT code, 10 runs (381 atoms): 188 to 906 s each on 16 vCPUs (Intel Xeon)."]}